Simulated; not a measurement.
{"formula": "C18H20N2O6S2", "space_group": "C2", "property": "spin–orbit splittings at the band edges", "method": {"name": "r²SCAN with spin–orbit coupling", "program": "dft", "known_error": "In our tests on 11 semiconductors with no atom heavier than tellurium, r²SCAN's split-off energies were typically 5% under the measured ones (in Carrier and Wei, arXiv:cond-mat/0403409), while its gaps are usually too narrow, and its spin splittings have had only one test against measurement (Sakano et al., arXiv:1205.3005)."}, "notes": ["The bands, and so the gap, were made self-consistent with spin–orbit coupling, with no atom moved.", "Coordinates of k are in the reciprocal axes of the conventional cell.", "The remaining notes are on the crystal's structure and ground state.", "In a crystal of molecules, the gap in r²SCAN+rVV10 was typically 35 to 45% narrower than by G₀W₀ in our tests."], "structure": {"cell": {"a": 16.733, "b": 7.613, "c": 7.427, "beta": 107.44}, "sites": [["C", "4c", 0.037, 0.0212, 0.3494], ["C", "4c", 0.0502, 0.9505, 0.6738], ["C", "4c", 0.1175, 0.9848, 0.8596], ["C", "4c", 0.1578, 0.522, 0.1835], ["C", "4c", 0.175, 0.0547, 0.6085], ["C", "4c", 0.1789, 0.5, 0.3701], ["C", "4c", 0.1967, 0.9634, 0.8006], ["C", "4c", 0.22, 0.5318, 0.0739], ["C", "4c", 0.2327, 0.9844, 0.5018], ["H", "4c", 0.0922, 0.5325, 0.1016], ["H", "4c", 0.11, 0.1193, 0.9042], ["H", "4c", 0.1128, 0.896, 0.9712], ["H", "4c", 0.1307, 0.4963, 0.4409], ["H", "4c", 0.1673, 0.0911, 0.2661], ["H", "4c", 0.1828, 0.1974, 0.6256], ["H", "4c", 0.2053, 0.8237, 0.7756], ["H", "4c", 0.2159, 0.4812, 0.8147], ["H", "4c", 0.2166, 0.8455, 0.468], ["H", "4c", 0.2279, 0.6696, 0.0382], ["O", "4c", 0.0607, 0.0713, 0.2167], ["O", "4c", 0.1899, 0.4317, 0.9052], ["O", "4c", 0.2277, 0.0786, 0.3322], ["N", "4c", 0.085, 1.0153, 0.5315], ["S", "4c", 0.0289, 0.7043, 0.6445]], "relaxed_in": "r²SCAN+rVV10", "starting_structure": "a measured one from the Crystallography Open Database"}, "values": {"r²SCAN_gap_without_the_coupling_eV": 3.14, "r²SCAN_gap_with_the_coupling_eV": 3.14, "valence_top_at": "zone-boundary point k = (0, 0, 0.5)", "conduction_bottom_at": "near k = (0.92, 0.25, −0.5)", "valence_spin_splitting_meV": 0, "valence_spin_splitting_coefficient_α_eV_Å": "under 0.05", "conduction_spin_splitting_meV": 0}, "ground_state": {"method": "r²SCAN+rVV10", "program": "dft", "energy_above_hull_meV_per_atom": 233, "magnetic_order": "none"}, "notes_on_the_results": {"notes": ["Without the coupling, neither edge is a threefold level that lies clear of the other bands, so no split-off energy is given.", "Spins at the valence edge: the band's two branches lie within 1 meV of each other. Near the zone-boundary point k = (0, 0, 0.5) they have no splitting that is linear in k, or one with a coefficient under 0.05 eV Å.", "Spins at the conduction edge: the band's two branches lie within 1 meV of each other. The edge is a valley away from the k-points at which time reversal makes them meet, so it has no linear coefficient.", "The remaining notes are on the crystal's structure and ground state.", "Its volume ends 8% smaller and its cell's b ends 7% shorter than in the measured structure from which it began. The calculation leaves out thermal and zero-point expansion."]}, "run_times": {"this_property": ["r²SCAN single point, 2 runs (48 atoms): 5 s (24 k-points) and 27 s (84 k-points) on 16 vCPUs.", "r²SCAN single point with band energies, 3 runs (48 atoms, 24 k-points): from 7 s (bands at 11 k-points) to 26 s (bands at 63 k-points) on 16 vCPUs (AMD EPYC), summing to 54 s.", "r²SCAN+SOC single point with band energies (48 atoms, 24 k-points, with a search for the band edges over many further k-points): 80 s on 16 vCPUs (AMD EPYC).", "Together these used 44 vCPU-minutes."]}}